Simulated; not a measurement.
{"formula": "CaHf3Zr2N6", "space_group": "C2/m", "property": "orbital make-up of the electronic states", "method": {"name": "r²SCAN, with Löwdin's projections of the states", "program": "our DFT code", "known_error": "In our tests on 61 crystals, our DFT code and VASP agreed within 0.05 eV on a centre and 1 point on a share nine times in ten, but another choice of orbitals often changes a share by 10 to 60% of itself, and typically moves a centre by 0.1 eV, or by 0.3 for an early metal's d and 0.7 for a metal's p."}, "notes": ["Our DFT code projects the states on free atoms' orbitals, made orthogonal by Löwdin's method, and our own script averages over energy, so counts and shares are approximate.", "A shell's centre is the mean energy of the middle 80% of its filled states, over all its element's atoms, and its marks are the means around their 10% and 90% points. Its count includes its share of the bonds, so a formally empty shell has one too.", "What a shell has below the lowest energy that is counted, as in the 2s bands of N, O and F, is left out, so its count can be short.", "Energies are from the Fermi level, and states are counted down to −12 eV. A shell may have gaps between its marks, so its centre is a mean and needn't be a level. Weight in a distant band can pull a mark far out, and the centre too.", "Densities of states are of both spins, and are converged to about 5%, except beside narrow peaks and in dips. Those at the Fermi level are averaged over about 0.1 eV, so beside a steep edge they take in its tail.", "The rest of the states lies in shells that aren't named, such as most elements' outer s, or in no orbital, as between the atoms. Most metals' empty p shells aren't projected on, so their neighbours' counts and shares take in part of that weight.", "The empty d shell of Ca is projected on for the shares, and not for the counts.", "The d shell of Ca is wide enough to take in part of the neighbours' states, so its weight at the Fermi level can be too high.", "These states are calculated without spin–orbit coupling, which would split Hf 5d."], "structure": {"cell": {"a": 14.216, "b": 3.228, "c": 6.53, "beta": 103.79}, "sites": [["Ca", "2a", 0, 0, 0], ["Hf", "2c", 0, 0, 0.5], ["Hf", "4i", 0.334, 0, 0.1691], ["Zr", "4i", 0.33, 0, 0.6592], ["N", "4i", 0.1616, 0, 0.5919], ["N", "4i", 0.1727, 0, 0.0781], ["N", "4i", 0.4985, 0, 0.2685]], "relaxed_in": "r²SCAN", "starting_structure": "a calculated one from the Alexandria database"}, "values": {"filled_shells": {"Hf 5d": {"electrons_per_atom": 2.2, "centre_eV": -4.87, "lower_mark_eV": -6.9, "upper_mark_eV": -1.2}, "Zr 4d": {"electrons_per_atom": 2.5, "centre_eV": -3.8, "lower_mark_eV": -6.7, "upper_mark_eV": -0.5}, "N 2p": {"electrons_per_atom": 4.2, "centre_eV": -4.99, "lower_mark_eV": -6.7, "upper_mark_eV": -3.3}}, "states_at_the_fermi_level_per_eV_per_atom": 0.19, "mean_states_per_eV_per_atom_in_ranges_from_the_fermi_level": {"−1.5 to 0 eV": 0.18, "−0.3 to 0 eV": 0.17, "0 to 0.3 eV": 0.21, "0 to 1.5 eV": 0.3}, "shares_at_the_fermi_level_percent": {"Zr 4d": 48, "Hf 5d": 28, "N 2p": 17, "Ca 3d": 4, "the rest": 3}, "states_at_the_fermi_level_per_eV_per_atom_of_its_element": {"Ca 3d": 0.086, "Hf 5d": 0.21, "Zr 4d": 0.54, "N 2p": 0.065}}, "ground_state": {"method": "r²SCAN", "program": "our DFT code", "energy_above_hull_meV_per_atom": 32, "magnetic_order": "none"}, "notes_on_the_results": {"notes": ["Within 1.5 eV of the Fermi level the density of states, per eV and atom and averaged over about 0.1 eV, is highest (0.38) at the upper end of that range. Within 1.5 eV of the Fermi level it is lowest (0.11) at the lower end of that range."]}, "run_times": {"this_property": ["Our DFT code, r²SCAN single point with density of states, 2 runs (12 atoms, 726 k-points, 4,851-point k-mesh for the density of states): 86 to 94 s each on 16 vCPUs (AMD EPYC).", "Of these, the runs added for the analysis of the shells (methods run: r²SCAN) used 25 vCPU-minutes.", "Of these, the runs added for the analysis of the Fermi level (methods run: r²SCAN) used 23 vCPU-minutes.", "A calculation may also rest on runs that weren't added for it."]}}